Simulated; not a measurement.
{"formula": "DyIr2Si2", "space_group": "I4/mmm", "property": "optical response and colour of a metal", "method": {"name": "r²SCAN", "program": "our DFT code", "known_error": "In our tests on 21 metals, its reflectance near 633 nm missed the measured one by 4 percentage points in the median, but by 19 to 28 in copper, TiN and AuAl₂, and in an earlier test by 38 in VN."}, "notes": ["The spectrum is that of independent particles, without local fields or spin–orbit coupling. The free electrons' damping isn't calculated, but taken as 0.1 eV. The transitions between bands are smeared by 0.1 eV, and their lifetimes, which would smooth peaks and dips, are left out.", "A reflectance is a flat surface's at normal incidence, and the colour is that of its mirror reflection in daylight. They and ε are means over polarisations. The film is free-standing and has that mean ε, and the sunlight is AM1.5G. The sphere is far smaller than the wavelength, and a value for a range is a mean over photon energy.", "The lowest plasmon is taken as the first energy at which ε₁ rises through zero with an ε₂ under 2, or under 5 if that zero is sharp. The strongest peak of energy loss can lie far higher. Over 8 eV ε₁ often grazes zero, so the plasmon can be many eV wide, and another zero could have counted. Its energy hasn't been tested against measurement.", "The remaining notes are on the crystal's structure and ground state.", "The ground state's values with spin–orbit coupling are our DFT code's without it, plus the changes that VASP finds in r²SCAN, since our DFT code can't add it with our PAW files that hold 4f electrons in the core."], "caution": "The crystal's structure or ground state is in some doubt; see the notes after the results.", "values": {"unscreened_plasma_energy_of_free_electrons_eV": 4.52, "least_unscreened_plasma_energy_over_polarisations_eV": 3.91, "polarisation_of_plasmon_and_onset": "along c", "lowest_plasmon_eV": 17.37, "interband_onset_eV": null, "reflectance_percent": {"450 nm": 44, "550 nm": 46, "633 nm": 51, "650 nm": 52}, "permittivity_at_633_nm": {"ε1": 3.0, "ε2": 15}, "interband_ε2": {"0.5 eV": 21, "0.75 eV": 23, "1 eV": 23, "1.25 eV": 27, "1.5 eV": 18, "2 eV": 15, "3 eV": 12, "5 eV": 8.9}, "colour_CIELAB": {"L*": 74, "a*": 4, "b*": 3, "C*": 6}, "sunlight_absorbed_by_an_opaque_piece_percent": 47, "daylight_through_a_10_nm_film_percent": 32, "width_of_hyperbolic_range_eV": 0.0, "absorption_of_a_small_sphere_in_water_um2_per_um3": {"400 to 700 nm": 18, "700 to 1350 nm": 5.3}, "mean_interband_ε2_from_800_to_2500_nm": 23}, "structure": {"cell": {"a": 4.058, "c": 9.911}, "sites": [["Dy", "2a", 0, 0, 0], ["Ir", "4d", 0, 0.5, 0.25], ["Si", "4e", 0, 0, 0.3781]], "relaxed_in": "r²SCAN", "starting_structure": "a calculated one from the Materials Project"}, "ground_state": {"method": "r²SCAN", "program": "our DFT code", "energy_above_hull_meV_per_atom": 0, "magnetic_order_without_4f_moments": "none"}, "notes_on_the_results": {"notes": ["Our DFT code found the electrons' ground state again for the spectrum, with its own PAW datasets, at the structure that an earlier build had relaxed. The spectrum's ε₁ includes, at each photon energy, the part from the empty bands above those that are summed, and from the atoms' cores where their datasets allow that.", "The free electrons' plasma energy is 4.52 eV (3.9 across c and 5.5 along c). The plasmon is given for light polarised along c, where the crystal conducts best. That polarisation's ε₁ first rises through zero at 2.73 eV, but with an ε₂ of 6.4 that is too damped to count as a plasmon. The lowest zero that is sharp, or has little loss, is the plasmon at 17.37 eV.", "Up to 8 eV, the mean ε₂ of the transitions between bands has a local peak of 27 at 1.2 eV. For light polarised along c, the ε₂ of the transitions between bands is already over 1 at 0.3 eV, the lowest energy that is looked at, so no onset is given. A clear window, in which it stays under 1 just above the plasmon, is looked for only where the plasmon lies under 5 eV.", "At 633 nm, by axis, ε is 7.9 + 18i across c and −6.7 + 9.4i along c. Depending on the polarisation, it reflects 47% across c and 60% along c, a contrast of 13 points.", "The absorption of a small sphere of it in water has no strong, clear peak between 0.5 and 5 eV, but rises to 38 μm² per μm³ by 5 eV. The sphere's plasmon needs ε₁ near −3.5 and a small ε₂.", "From 0.82 eV to 2.73 eV, ε₁ is negative for one polarisation and positive for another, and that is the widest of several such stretches. But to count as hyperbolic it has to be larger in size than ε₂ in both, and no such range is 0.05 eV wide. Within that stretch it comes nearest at 1.92 eV, where ε is 7.9 + 17i across c and −7.6 + 9.7i along c.", "The 4f electrons of Dy are held in the core, so their absorption is missing.", "ε₁ only grazes zero at the plasmon of 17.37 eV, so a small change in ε₁ would remove that crossing. At energies just above the plasmon it stays under 0.02, and it turns negative again at 17.49 eV. Its widest positive stretch after that is from 21.01 eV to the spectrum's end, at 24.00 eV.", "The remaining notes are on the crystal's structure and ground state.", "Learned potentials relaxed some other structures of this formula and put them higher, and DFT didn't calculate them, so one may still be lower.", "Dy is calculated as trivalent, with its 4f electrons held in the core, so their moment and levels are left out. For the structure and ground state, its PAW file is pslibrary's, regenerated with an added f projector that was set by agreement with VASP."]}, "run_times": {"this_property": ["Our DFT code, r²SCAN single point with independent-particle optics (5 atoms, 864 k-points, 41 empty bands, k·p interpolation between the k-points): 45 s on 16 vCPUs (Intel Xeon)."]}}